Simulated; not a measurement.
{"formula": "Lu2(CN2)3", "space_group": "R32", "property": "electric field gradients and quadrupole couplings", "method": {"name": "r²SCAN", "program": "dft", "known_error": "In our tests on 74 crystals, 83 quadrupole couplings of various elements lay typically 10% from the measured ones, and within 25% four times in five, though small ones can be far off."}, "notes": ["The gradients are for atoms at rest. Vzz is the tensor's principal value of largest size. A coupling is the size of eQVzz/h, for the isotope's tabulated quadrupole moment Q (Stone, IAEA, INDC(NDS)-0833, 2021).", "Spin–orbit coupling is left out, which can move the gradients at and beside Lu. In our tests it moved some heavy elements' by next to nothing, and Bi's in Bi₂Se₃ by over half.", "The remaining notes are on the crystal's structure and ground state.", "A real form can lie above another if it is made at high pressure or temperature. DFT can also misrank two forms, as r²SCAN puts rutile above anatase, and hcp Co above bcc.", "The gap in r²SCAN is typically 20 to 30% too narrow, by our tests."], "structure": {"cell": {"a": 6.223, "c": 14.921}, "sites": [["Lu", "6c", 0, 0, 0.173], ["C", "9d", 0.2865, 0, 0], ["N", "18f", 0.0059, 0.4287, 0.5915]], "relaxed_in": "r²SCAN", "starting_structure": "a calculated one from the Materials Project"}, "values": {"sites": {"Lu": {"Vzz_1e21_V_per_m2": -15.2, "asymmetry": 0.0, "isotope": "175Lu", "quadrupole_coupling_size_MHz": 1283, "highest_NQR_line_MHz": 275}, "C": {"Vzz_1e21_V_per_m2": -4.18, "asymmetry": 0.18}, "N": {"Vzz_1e21_V_per_m2": 1.8, "asymmetry": 0.5, "Vzz_axis": "towards a neighbouring C", "isotope": "14N", "quadrupole_coupling_size_MHz": 0.889, "highest_NQR_line_MHz": 0.777}}}, "ground_state": {"method": "r²SCAN", "program": "dft", "energy_above_hull_meV_per_atom": 47, "magnetic_order": "none"}, "notes_on_the_results": {"notes": ["By Löwdin's projections, N's p orbital along the axis of Vzz holds 1.33 electrons, and the two across it 1.41 each on average. These counts move charge from anions to cations, so they compare only between sites with like neighbours, and to about 0.03 electron. In our tests an imbalance of under 0.2 electron followed the gradient poorly.", "The remaining notes are on the crystal's structure and ground state.", "The crystal lies 47 meV per atom above another structure of this formula, a measured one (COD 4306067) in space group R-3c."]}, "run_times": {"this_property": ["r²SCAN single point with electric field gradients (11 atoms, 6×6×6 k-mesh): 14 s on 4 vCPUs (AMD EPYC).", "r²SCAN single point (11 atoms, 6×6×6 k-mesh): 15 s on 4 vCPUs (AMD EPYC).", "Together these used 1.9 vCPU-minutes."]}}